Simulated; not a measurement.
{"formula": "LiNd2IrO6", "space_group": "P2_1/c", "property": "altermagnetism and spin splitting", "method": {"name": "r²SCAN", "program": "our DFT code", "known_error": "Its classing of a given order agreed with a second analysis for all 137 antiferromagnets in our tests, so it is as sure as the calculated order and structure."}, "notes": ["These values belong to the calculated collinear order, which may well not be the real one, and another order would have others.", "The class leaves out the moments of the 4f electrons that are held in the core, and so holds only while those have no order of their own.", "The values leave out spin–orbit coupling.", "The remaining notes are on the crystal's structure and ground state.", "Nd is calculated as trivalent, with its 4f electrons held in the core, so their moment and levels are left out. Its PAW file is pslibrary's, regenerated with an added f projector that was set by agreement with VASP.", "The ground state's values with spin–orbit coupling are our DFT code's without it, plus the changes that VASP finds in r²SCAN, since our DFT code can't add it with our PAW files that hold 4f electrons in the core.", "The magnetic orders were compared without spin–orbit coupling, which is strong on Ir, and can change which is lowest.", "r²SCAN can choose the wrong magnetic order, or give one to a crystal that really has none."], "caution": "The crystal's structure or ground state is in some doubt; see the notes after the results.", "values": {"is_altermagnet_without_4f_moments": false, "largest_spin_moment_within_a_sphere_without_4f_moments_μB": 0.8, "best_other_order_less_best_altermagnet_meV_per_magnetic_atom": -21}, "structure": {"cell": {"a": 5.4, "b": 5.726, "c": 9.342, "beta": 123.53}, "sites": [["Li", "2a", 0, 0, 0], ["Nd", "4e", 0.2296, 0.0693, 0.7457], ["Ir", "2d", 0.5, 0, 0.5], ["O", "4e", 0.1523, 0.1906, 0.4515], ["O", "4e", 0.2747, 0.7162, 0.4527], ["O", "4e", 0.3421, 0.0261, 0.2514]], "relaxed_in": "r²SCAN", "starting_structure": "a measured one from the Crystallography Open Database"}, "ground_state": {"method": "r²SCAN", "program": "our DFT code", "energy_above_hull_meV_per_atom": 0, "magnetic_order_without_4f_moments": "antiferromagnetic"}, "notes_on_the_results": {"notes": ["In the calculated order, spins are parallel out to 5.40 Å, and opposed in half of the Ir–Ir pairs at 5.48 Å and in half at 5.60 Å. The real crystal's pattern can be another.", "It isn't an altermagnet, since a translation takes one spin's atoms to the other's, which makes the two spins' bands the same at every k-point. Of the orders that were searched, the best altermagnet lies 21 meV per Ir higher. That compares the best order of each sort on the structure and k-points of the search's rougher runs, and so leaves out what each gains by relaxing.", "The remaining notes are on the crystal's structure and ground state.", "The ground state's band edges weren't searched for again with spin–orbit coupling, so its gap with that may be too wide.", "Without a U, the gap in r²SCAN of a compound with moments on an open d shell can be several times too narrow.", "By the formula's charges, its Ir has four 5d electrons, and in an octahedron spin–orbit coupling usually leaves such an ion with no moment (J = 0). So the real crystal may well have no moments on Ir, and no order of them. In our tests K₂OsBr₆ and Ba₂YIrO₆ kept their moments even with the coupling, though both are really non-magnetic (Warzanowski et al., doi:10.1103/PhysRevB.108.125120, 2023; and Hammerath et al., arXiv:1707.06027, 2017)."]}}